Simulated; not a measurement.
{"formula": "RbU2O6", "space_group": "Imma", "property": "refractive index and optical absorption", "method": {"name": "r²SCAN+U by independent particles, moved to HSE06's gap, without excitons, local fields, phonons or spin–orbit coupling", "program": "dft", "known_error": "We have no test on magnets, and in our tests on 54 other crystals with direct gaps over 1.2 eV, it missed the refractive index measured below the gap by 3% on average."}, "notes": ["In a magnet one shift for all transitions is crude, and those within an ion's own shell, which colour many such crystals, are missing. With uranium, spin–orbit coupling could lower the edge by anything from almost nothing to about 1.2 eV, and no value from this spectrum is corrected for that. If p, d or f levels of uranium form a band edge, spin–orbit coupling mixes them, which can brighten a weak or forbidden transition, though not one that parity forbids, and can shrink the spread between polarisations. r²SCAN+U misplaces the f levels of uranium, so the transitions from or to them are unreliable.", "Spin–orbit coupling, which is left out, splits a partly filled f shell, and may change the gap and this spectrum markedly.", "The onsets share the error of HSE06's gap. We have no test on such magnets, and in our tests on four magnetic dioxides of actinides HSE06 missed the measured gap by 0.3 eV on average.", "Coordinates of k are in the reciprocal axes of the conventional cell.", "The remaining notes are on the crystal's structure and ground state.", "The ground state's moments on uranium are the spins alone, without the orbital moments that spin–orbit coupling brings. The real moments on uranium, and their order, may be quite different, or they may vanish.", "In our tests on UO₂, CeO₂ and CeF₃, the gap in r²SCAN+U was about 1 to 3 eV too narrow (against the measured gaps in Chen and Kaltsoyannis, J. Phys. Chem. C 126, 11426, 2022; Lukens et al., Chemical Science, 2023; and Itoh et al., Journal of Luminescence, 2009).", "With spin–orbit coupling a gap in r²SCAN+U is usually too narrow, so it needn't be nearer the real one than the gap without.", "r²SCAN+U can choose the wrong magnetic order, or give one to a crystal that really has none.", "With a U, an order of the f orbitals can distort a crystal far more than it really does."], "values": {"refractive_index_at_long_wavelengths": 1.94, "electronic_permittivity": 3.76, "refractive_index_at_589_nm": 2.0, "refractive_index_at_589_nm_by_polarisation": {"along a": 2.0, "along b": 1.99, "along c": 2.0}, "birefringence_at_long_wavelengths": 0.015, "birefringence_at_589_nm": 0.011, "abbe_number": 21, "onset_of_direct_absorption_at_1_per_μm_eV": 2.88, "onset_above_band_gap_eV": 0.01, "onset_of_direct_absorption_at_10_per_μm_eV": 4.51, "direct_absorption_at_589_nm_per_μm": 0, "efficiency_of_an_ideal_solar_cell_0.5_μm_thick_by_direct_absorption_percent": 1.8}, "structure": {"cell": {"a": 7.847, "b": 7.974, "c": 11.218}, "sites": [["Rb", "4e", 0, 0.25, 0.599], ["U", "4a", 0, 0, 0], ["U", "4c", 0.25, 0.25, 0.25], ["O", "4e", 0, 0.25, 0.3201], ["O", "4e", 0, 0.25, 0.9389], ["O", "16j", 0.1882, 0.0563, 0.1219]], "relaxed_in": "r²SCAN+U (U = 1 eV on uranium)", "starting_structure": "a calculated one from the Alexandria database"}, "ground_state": {"method": "r²SCAN+U", "program": "dft", "energy_above_hull_meV_per_atom": 39, "magnetic_order": "antiferromagnetic"}, "notes_on_the_results": {"notes": ["Every transition is moved up by 1.43 eV, which makes the least direct gap 2.88 eV, as in HSE06. That is also its band gap, to within 0.02 eV.", "The transition across r²SCAN+U's least direct gap, at the zone-boundary point k = (0.5, 0, 0.5), is forbidden or nearly so: its Kane energy 2|p|²/m is under 0.01 eV. No transition at that point up to 3.0 eV higher has a mean Kane energy of 1 eV.", "Some polarisation reaches 1 per μm at 2.88 eV, and each has done so by 2.96 eV. But they don't all reach it at once until 4.36 eV. By axis, it is first reached at 2.88 eV along a, 2.96 eV along b and 2.88 eV along c.", "Up to 10 eV, the mean ε₂, smoothed by 0.1 eV, has peaks of 3.0 at 4.7 eV, 3.5 at 5.6 eV and 4.3 at 8.0 eV.", "Sunlight (AM1.5G) offers 2.6 mA/cm² above the band gap of 2.87 eV, of which a film 500 nm thick on a mirror, with no reflection at its front, absorbs 0.8. With only the radiative loss of a perfect absorber with that gap, a film's efficiency would be 1.8%.", "The remaining notes are on the crystal's structure and ground state.", "The crystal's relaxation began in space group Fd-3m with 18 atoms in the primitive cell, and didn't keep that symmetry."]}, "run_times": {"this_property": ["HSE06 single point with band energies, 2 runs (18 atoms, 3×3×3 k-mesh, spin-polarised): 4.3 min (bands at 7 k-points) and 4.5 min (bands at 6 k-points) on 16 vCPUs (AMD EPYC).", "PBEsol+U single point, 2 runs (18 atoms, 2×2×2 k-mesh, spin-polarised): 33 to 42 s each on 4 vCPUs (Intel Xeon).", "PBEsol+U search for the lowest filling of the orbitals (18 atoms, 2×2×2 k-mesh, spin-polarised, light settings): 2.5 min on 4 vCPUs (Intel Xeon).", "r²SCAN+U single point with independent-particle optics, 2 runs (18 atoms, 5×5×5 k-mesh, spin-polarised): 39 s (1 k-point for the optics, 74 empty bands) and 25 min (117 empty bands, k·p interpolation between the k-points) on 16 vCPUs.", "Together these used 9.5 vCPU-hours."]}}